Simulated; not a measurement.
{"formula": "TlDyP2Se6", "space_group": "P2_1", "property": "band gap's change with temperature", "method": {"name": "the non-adiabatic theory of Allen, Heine and Cardona, with r²SCAN's electrons and harmonic phonons from displaced atoms in a supercell", "program": "VASP 6.6.1, with our DFT code for the Born charges and the electronic permittivity; UPET 0.3.1 for the learned potentials; phonopy 4.13.0 to test the phonons; and our own scripts for the force constants, the longest polar waves and Fröhlich's estimate", "known_error": "In our tests on tetrahedral group IV, III–V and II–VI semiconductors, 12 slopes near 300 K were typically 12% off measurement, mostly too gentle, and 15 zero-point shifts 40% off (most against the values in Miglio et al., arXiv:2011.12765), mostly too large in size, but other crystals may err far more: in LiH the method missed nearly all of the gap's measured fall from 0 to 300 K."}, "notes": ["Each shift, and each change of the cell, is from the static crystal, whose atoms are at rest. A band edge's shift is positive upward in energy. The edges' wave vectors are the ground state's, and a real or warm crystal may order its valleys otherwise. Excitons, spin–orbit coupling and the phonons' anharmonicity are left out.", "The phonons were calculated in one supercell, of 40 atoms and with one wave vector for its electrons, and interpolated to a mesh of 12×10×8, with a correction for longer polar waves.", "A broadening of the levels by 20 meV leaves the polar phonons' part of the slope unsure by about 20%, and usually too steep.", "The interpolation has the atoms' dipoles but not their quadrupoles, which overstates the piezoelectric coupling to sound, and can steepen the gap's fall by a few hundredths of a meV/K.", "With Tl, spin–orbit coupling can change an edge and its shift.", "Those runs hold the 4f electrons of Dy in the core.", "The vibrations are calculated without rVV10, in the cell that was relaxed with it.", "Fröhlich's binding, αħω, is what the field of the polar phonons alone would give a carrier at its band edge, and is only for comparison. Its mass is the square of the mean of √m over directions and over the edge's bands, a polar phonon's energy from the edge.", "A band edge's k is in the reciprocal vectors of the cell that is given.", "The remaining notes are on the crystal's structure and ground state.", "Dy is calculated as trivalent, with its 4f electrons held in the core, so their moment and levels are left out. Its PAW file is pslibrary's, regenerated with an added f projector that was set by agreement with VASP.", "The gap in r²SCAN+rVV10 is typically 20 to 30% too narrow, by our tests.", "The ground state's values with spin–orbit coupling are our DFT code's without it, plus the changes that VASP finds in r²SCAN, since our DFT code can't add it with our PAW files that hold 4f electrons in the core."], "caution": "Some of these results are doubtful; see the notes after them.", "values": {"slope_at_300_K_meV_per_K": null, "zero_point_shift_meV": null, "shift_at_300_K_meV": null, "change_from_0_to_300_K_meV": null, "band_gap_at_300_K_in_r²SCAN+rVV10_eV": null, "by_vibrations_at_a_fixed_lattice": {"slope_at_300_K_meV_per_K": -0.72, "zero_point_shift_meV": -107, "shift_at_300_K_meV": -270}, "valence_edge_at_a_fixed_lattice": {"at": "the zone-boundary point k = (0.5, 0, −0.5)", "slope_at_300_K_meV_per_K": 0.31, "zero_point_shift_meV": 44, "shift_at_300_K_meV": 117}, "conduction_edge_at_a_fixed_lattice": {"at": "Γ", "slope_at_300_K_meV_per_K": -0.41, "zero_point_shift_meV": -63, "shift_at_300_K_meV": -153}, "frohlich_coupling": {"hole": 1.7, "electron": 2.0}, "frohlich_binding_meV": {"hole": 26, "electron": 30}, "frohlich_mass_m_e": {"hole": 1.0, "electron": 1.4}, "mean_electronic_permittivity": 7.5, "mean_static_permittivity": 12.6, "mean_polar_phonon_meV": 15, "mean_phonon_meV": 21, "rms_displacement_along_one_axis_pm": {"P": {"0 K": 4.7, "300 K": 10.7}, "Se": {"0 K": 4.7, "300 K": 12.3}, "Dy": {"0 K": 3.7, "300 K": 11.2}, "Tl": {"0 K": 4.7, "300 K": 16.9}}}, "structure": {"cell": {"a": 6.751, "b": 7.52, "c": 10.17, "beta": 90.84}, "sites": [["Tl", "2a", 0.1813, 0, 0.4913], ["Dy", "2a", 0.2858, 0.7771, 0.9981], ["P", "2a", 0.1864, 0.2862, 0.8228], ["P", "2a", 0.3131, 0.5065, 0.7017], ["Se", "2a", 0.0924, 0.691, 0.2596], ["Se", "2a", 0.1001, 0.7187, 0.7303], ["Se", "2a", 0.1275, 0.412, 0.0161], ["Se", "2a", 0.3525, 0.411, 0.5063], ["Se", "2a", 0.4253, 0.0852, 0.8287], ["Se", "2a", 0.4266, 0.0871, 0.1737]], "relaxed_in": "r²SCAN+rVV10", "starting_structure": "a calculated one from the Materials Project"}, "ground_state": {"method": "r²SCAN+rVV10", "program": "our DFT code", "energy_above_hull_meV_per_atom": 0, "band_gap_eV": 1.66, "band_gap_with_spin_orbit_eV": 1.63, "magnetic_order_without_4f_moments": "none"}, "notes_on_the_results": {"notes": ["The thermal expansion is left out, since in the learned potential PET-OMat, which relaxes the structure in place of DFT, some modes change so steeply with strain that the approximation fails by 300 K, as it does near a soft mode or in a very anharmonic crystal.", "Taken at face value it gives a mean linear coefficient of 29.5 × 10⁻⁶/K.", "Without the expansion there are no totals, and the values at a fixed lattice aren't those of a real crystal.", "Halving that mesh moves the shifts at 0 and 300 K by 14 and 6 meV, and the slope by 0.08 meV/K.", "A few long sound waves come out imaginary or next to zero from the interpolation, and the imaginary ones are left out.", "In VASP's runs for the vibrations, the gap between the wave vectors of the ground state's edges is 1.71 eV before any shift.", "The real gap of some compounds of monovalent Tl widens with warming. If this is such a crystal, even the slope's sign may be wrong. After our tests, and with our DFT code, this method gave PbTe +0.03 meV/K in all and −0.08 at a fixed lattice, against a measured +0.3 to +0.5 (quoted in arXiv:1809.02643)."]}, "run_times": {"this_property": ["Our DFT code, r²SCAN single point (20 atoms, 36 k-points): 22 s on 4 vCPUs (AMD EPYC).", "Our DFT code, r²SCAN DFPT permittivity and Born charges with their ground state (20 atoms, 36 k-points, 4×4×4 k-mesh for the field's response in a reduced basis): 8.7 min on 16 vCPUs (Intel Xeon).", "The learned potential PET-OMat, relaxation, and quasi-harmonic phonons in supercells (20-atom unit cell): 2.0 min on 16 vCPUs (AMD EPYC).", "Our DFT code, r²SCAN+rVV10 single point with band energies, 2 runs (20 atoms, 24 k-points, bands at 5 k-points): 9 to 20 s each on 16 vCPUs."]}}